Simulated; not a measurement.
{"formula": "SrCa2O3", "space_group": "P-3m1", "property": "surface energy and band edges", "of": {"face": "(1 0 -1 2)", "termination": "SrCa2O3, with SrCa2O3 at 2.46 Å beneath it as cut"}, "method": {"name": "r²SCAN on a slab, with HSE06 for the band edges that are marked so", "program": "dft", "known_error": "In our tests on ten faces, ionisation energies were on average 0.4 eV off in HSE06 and 0.8 in r²SCAN, and up to 1.1 and 1.7 too low (MgO), and seven faces' affinities 0.3 and 0.4 eV off on average, and up to 0.9 and 1.2; the surface energy is untested."}, "notes": ["The band edges are the crystal's own, and leave out the face's states in the gap.", "The cut breaks 11.0 Ca–O (2.43 Å) and 5.5 Sr–O (2.53 Å) bonds per nm², for the two new faces together.", "The slab is bare and stoichiometric. A learned potential (PET-OMat) chose its cut and starting positions, from which r²SCAN relaxed it, with its middle held. A reconstruction may have been missed.", "The remaining notes are on the crystal's structure and ground state.", "The gap in r²SCAN is typically 20 to 30% too narrow, by our tests."], "caution": "Some of these results are doubtful; see the notes after them.", "structure": {"cell": {"a": 3.474, "c": 8.536}, "sites": [["Sr", "1a", 0, 0, 0], ["Ca", "2d", "1/3", "2/3", 0.3401], ["O", "1b", 0, 0, 0.5], ["O", "2d", "1/3", "2/3", 0.8198]], "relaxed_in": "r²SCAN", "starting_structure": "a calculated one from the Open Quantum Materials Database", "slab": {"atoms": 48, "thickness_A": 19.7, "surface_cell": {"a": 3.47, "b": 10.44, "gamma": 90.0}}}, "values": {"surface_energy_J_per_m2": 0.69, "ionisation_energy_eV": 4.16, "electron_affinity_eV": 0.21, "ionisation_energy_hse06_eV": 4.77, "electron_affinity_hse06_eV": -0.23, "gap_at_face_eV": 3.25, "filled_surface_states_above_valence_top_eV": 0.14, "empty_surface_states_below_conduction_bottom_eV": 0.56, "tensile_surface_stress_averaged_over_directions_N_per_m": 1.9, "outer_atoms_move_out_from_slab_middle_A": {"O": -0.07, "Ca": -0.1, "Sr": 0.1}}, "ground_state": {"method": "r²SCAN", "program": "dft", "energy_above_hull_meV_per_atom": 25, "magnetic_order": "none"}, "notes_on_the_results": {"notes": ["The lowest of the face's empty states lies only 0.77 eV under the vacuum level, and so may reach well outside the face."]}, "run_times": {"this_property": ["The learned potential PET-OMat, first guess at the structure, which DFT may not use (6 atoms): 14 s on 4 vCPUs (AMD EPYC).", "The learned potential PET-OMat, screening and relaxations of candidate slabs, 3 runs (at most 128 atoms): from 28 s (1 face) to 2.5 min (14 faces) on 16 vCPUs, summing to 3.6 min.", "r²SCAN relaxation in a fixed cell (30 atoms, 10 k-points, cell with vacuum, 4 steps): 35 s on 4 vCPUs (Intel Xeon 6975P-C).", "r²SCAN relaxation in a fixed cell, 5 runs (cell with vacuum): from 28 s (48 atoms, 10 k-points, 4 steps) to 53 s (60 atoms, 6 k-points, 7 steps) on 16 vCPUs (AMD EPYC), summing to 3.7 min.", "r²SCAN single point, 5 runs: from 6 s (6 atoms, 120 k-points) to 46 s (30 atoms, 12 k-points, cell with vacuum) on 4 vCPUs, summing to 1.8 min.", "r²SCAN single point, 7 runs (cell with vacuum): from 18 s (60 atoms, 4 k-points) to 59 s (84 atoms, 9 k-points) on 16 vCPUs (AMD EPYC), summing to 4.0 min.", "r²SCAN single point with band energies, 3 runs (cell with vacuum): from 60 s (48 atoms, 12 k-points, bands at 23 k-points) to 1.8 min (90 atoms, 9 k-points, bands at 14 k-points) on 16 vCPUs (AMD EPYC), summing to 4.2 min.", "r²SCAN single point with band energies, 2 runs (6 atoms, bands at 1 k-point): 4 s (81 k-points) and 4 s (72 k-points) on 4 vCPUs (AMD EPYC).", "HSE06 single point with band energies (6 atoms, 81 k-points, bands at 1 k-point): 9 s on 16 vCPUs (AMD EPYC).", "HSE06 single point, 3 runs (cell with vacuum): from 3.9 min (30 atoms, 8 k-points) to 90 min (60 atoms, 4 k-points) on 16 vCPUs (AMD EPYC), summing to 2.6 h.", "Together these used 46 vCPU-hours.", "These runs were for 3 cuts of its faces together."]}}